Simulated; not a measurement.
{"formula": "AgWAsO6", "space_group": "P-31c", "property": "phonon spectrum", "method": {"name": "harmonic phonons by finite displacements in r²SCAN", "program": "Our DFT code for the forces and phonopy 4.13 for the interpolation, with our own scripts for the force constants and sums", "known_error": "In our tests of r²SCAN, 11 of 136 crystals with a measured structure had an imaginary mode, and in 7 crystals whose lowest mode was at 20i to 73i cm⁻¹, VASP's lay within 9 cm⁻¹ of it."}, "notes": ["The force constants are from frozen waves at 4 distinct wavevectors, on a superlattice that is at least 10 Å across.", "The LO–TO splitting is from Born charges and ε∞ found by perturbation theory in our DFT code with r²SCAN.", "The zone's boundary is listed only where a wave doubles the cell.", "The dispersion's lines are in the reciprocal axes of the conventional cell, and run from Γ up to the wave that doubles the primitive cell. A point with * is interpolated, which is least sure for the lowest branches, and can make a real mode imaginary. At ζ = 0 the longitudinal modes have their shift for that direction.", "A negative frequency is an imaginary one.", "The values leave out spin–orbit coupling.", "The remaining notes are on the crystal's structure and ground state.", "r²SCAN puts Cu's and Ag's filled d levels too high, so such a compound's gap is typically 0.8 to 1.5 eV too narrow, and can close."], "caution": "Some of these results are doubtful; see the notes after them.", "values": {"has_imaginary_modes": true, "most_imaginary_frequency_cm-1": -71, "most_imaginary_at": "Γ", "highest_frequency_cm-1": 796, "optical_frequencies_at_gamma_cm-1": [-71, -18, 33, 33, 71, 71, 76, 84, 84, 97, 102, 200, 200, 213, 213, 269, 273, 273, 276, 276, 276, 311, 318, 342, 342, 344, 344, 468, 468, 476, 476, 482, 482, 486, 486, 531, 542, 575, 575, 582, 582, 644, 650, 652, 683, 683, 689, 689, 706, 795, 796], "frequencies_at_zone_boundary_cm-1": {"M": [-34, 39, 49, 56, 69, 71, 74, 79, 85, 92, 112, 130, 175, 180, 188, 193, 219, 219, 244, 255, 272, 276, 299, 299, 305, 311, 335, 341, 390, 400, 452, 452, 479, 479, 494, 498, 512, 536, 556, 561, 575, 589, 641, 646, 647, 648, 657, 657, 699, 702, 722, 724, 784, 786], "A": [-10, -10, 21, 21, 21, 21, 50, 50, 78, 78, 78, 78, 108, 108, 206, 206, 206, 206, 272, 272, 275, 275, 275, 275, 314, 314, 343, 343, 343, 343, 473, 473, 473, 473, 484, 484, 484, 484, 542, 542, 578, 578, 578, 578, 651, 651, 686, 686, 686, 686, 706, 706, 795, 795], "L": [-7, -7, 53, 53, 70, 70, 78, 78, 88, 88, 122, 122, 177, 177, 190, 190, 219, 219, 249, 249, 275, 275, 298, 298, 308, 308, 338, 338, 396, 396, 452, 452, 478, 478, 496, 496, 524, 524, 555, 555, 587, 587, 640, 640, 647, 647, 661, 661, 700, 700, 723, 723, 785, 785]}, "dispersion_cm-1": {"(ζ, 0, 0)": {"ζ = 0": [-71, -18, 0, 0, 0, 33, 33, 71, 71, 76, 84, 88, 97, 102, 200, 200, 213, 213, 269, 273, 276, 276, 276, 299, 311, 318, 342, 344, 344, 392, 468, 468, 476, 478, 482, 486, 486, 531, 542, 575, 575, 578, 582, 644, 650, 652, 658, 683, 683, 689, 706, 713, 795, 796], "ζ = 1/4*": [-47, -37, 36, 50, 57, 67, 71, 75, 82, 83, 90, 94, 117, 129, 198, 206, 212, 222, 259, 267, 281, 285, 297, 299, 307, 313, 338, 343, 387, 392, 458, 459, 475, 478, 489, 490, 522, 538, 550, 567, 573, 583, 593, 642, 647, 650, 660, 670, 693, 695, 709, 720, 792, 794], "ζ = 1/2": [-34, 39, 49, 56, 69, 71, 74, 79, 85, 92, 112, 130, 175, 180, 188, 193, 219, 219, 244, 255, 272, 276, 299, 299, 305, 311, 335, 341, 390, 400, 452, 452, 479, 479, 494, 498, 512, 536, 556, 561, 575, 589, 641, 646, 647, 648, 657, 657, 699, 702, 722, 724, 784, 786]}, "(ζ, ζ, 0)": {"ζ = 0": [-71, -18, 0, 0, 0, 33, 33, 71, 71, 76, 84, 88, 97, 102, 200, 200, 213, 213, 269, 273, 276, 276, 276, 299, 311, 318, 342, 344, 344, 392, 468, 468, 476, 478, 482, 486, 486, 531, 542, 575, 575, 578, 582, 644, 650, 652, 658, 683, 683, 689, 706, 713, 795, 796], "ζ = 1/3*": [15, 15, 69, 69, 81, 81, 85, 86, 117, 118, 120, 120, 181, 181, 202, 207, 211, 211, 218, 218, 283, 283, 294, 294, 320, 325, 329, 329, 389, 399, 469, 471, 480, 480, 487, 490, 518, 518, 543, 543, 585, 604, 644, 644, 645, 645, 653, 653, 702, 704, 730, 730, 782, 782], "ζ = 1/2": [-34, 39, 49, 56, 69, 71, 74, 79, 85, 92, 112, 130, 175, 180, 188, 193, 219, 219, 244, 255, 272, 276, 299, 299, 305, 311, 335, 341, 390, 400, 452, 452, 479, 479, 494, 498, 512, 536, 556, 561, 575, 589, 641, 646, 647, 648, 657, 657, 699, 702, 722, 724, 784, 786]}, "(0, 0, ζ)": {"ζ = 0": [-18, 0, 0, 0, 9, 33, 33, 71, 71, 76, 84, 84, 102, 110, 200, 200, 213, 213, 269, 273, 273, 276, 276, 276, 311, 318, 342, 342, 344, 344, 468, 468, 476, 476, 482, 482, 486, 486, 542, 542, 575, 575, 582, 582, 650, 652, 683, 683, 689, 689, 705, 706, 795, 796], "ζ = 1/4*": [-16, 5, 11, 11, 27, 29, 29, 68, 73, 73, 82, 82, 104, 109, 202, 202, 211, 211, 270, 274, 274, 275, 275, 275, 312, 317, 342, 342, 344, 344, 470, 470, 476, 476, 482, 482, 485, 485, 542, 542, 576, 576, 581, 581, 650, 651, 684, 684, 688, 688, 705, 706, 795, 796], "ζ = 1/2": [-10, -10, 21, 21, 21, 21, 50, 50, 78, 78, 78, 78, 108, 108, 206, 206, 206, 206, 272, 272, 275, 275, 275, 275, 314, 314, 343, 343, 343, 343, 473, 473, 473, 473, 484, 484, 484, 484, 542, 542, 578, 578, 578, 578, 651, 651, 686, 686, 686, 686, 706, 706, 795, 795]}}, "density_of_states": {"bin_width_cm-1": 40, "percent_of_modes": [2, 9, 9, 2, 4, 6, 5, 9, 4, 4, 0, 7, 5, 5, 5, 2, 8, 6, 2, 4], "percent_imaginary": 2.8}, "mean_frequency_cm-1": null, "zero_point_energy_meV_per_atom": null, "vibrational_entropy_J_per_K_mol_atoms": null, "isochoric_heat_capacity_J_per_K_mol_atoms": null}, "structure": {"cell": {"a": 5.051, "c": 10.262}, "sites": [["Ag", "2b", 0, 0, 0], ["W", "2c", "1/3", "2/3", 0.25], ["As", "2d", "2/3", "1/3", 0.25], ["O", "12i", 0.0123, 0.3911, 0.6485]], "relaxed_in": "r²SCAN", "starting_structure": "a calculated one from the Alexandria database"}, "ground_state": {"method": "r²SCAN", "program": "our DFT code", "energy_above_hull_meV_per_atom": 100, "magnetic_order": "none"}, "notes_on_the_results": {"notes": ["There are imaginary modes at 4 of the 4 wavevectors that were calculated. The lowest calculated mode is 71i cm⁻¹ at Γ. It has 49% of its kinetic energy on As, 32% on W and 16% on O, and moves the atoms mostly along c. As moves furthest. So the crystal would distort at 0 K, unless zero-point motion prevents it. Heat can make such a structure stable, which harmonic phonons can't show.", "The optical frequencies at Γ are without the shift of the longitudinal modes, which takes none above the highest.", "The sums over the modes don't count as values, since they need every mode to be real. With every imaginary mode, which is 2.8% of all, taken as a real one of the same size, the sums over the zone give a mean frequency of 373 cm⁻¹, a zero-point energy of 69.4 meV per atom, and at 298 K an entropy of 21.9 and a heat capacity of 18.4 J/(K·mol of atoms). The lowest gap in the spectrum runs from 181 to 188 cm⁻¹."]}, "run_times": {"this_property": ["Our DFT code, r²SCAN single point (18 atoms, 256 k-points): 14 s on 4 vCPUs (AMD EPYC).", "Our DFT code, r²SCAN single point, 47 runs: from 18 s (18 atoms, 256 k-points) to 78 s (36 atoms, 128 k-points) on 16 vCPUs, summing to 34 min.", "Our DFT code, r²SCAN DFPT permittivity and Born charges with their ground state (18 atoms, 256 k-points, further k-points of its own for the field's response): 65 s on 16 vCPUs (AMD EPYC).", "phonopy, phonon spectrum and thermal properties from given force constants (18 atoms): 5 s on 4 vCPUs (AMD EPYC).", "phonopy, phonon density of states from given force constants (18 atoms): 3 s on 4 vCPUs (AMD EPYC).", "phonopy, phonon dispersion from given force constants (18 atoms): 1 s on 4 vCPUs (AMD EPYC).", "Together these used 9.3 vCPU-hours."]}}